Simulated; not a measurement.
{"material": "amorphous SiO₂/largely crystalline HfO₂ with an oxide layer of 75% Ga and 25% C", "family": "dipole layers between amorphous silica and largely crystalline hafnia", "design": {"dopant": "C", "codopant": "Ga", "share": 75}, "added_cations_1e14_per_cm2": {"C": 1.81, "Ga": 5.44}, "method": "Learned potentials made this structure. NEP89 quenched the two films, and PET-MAD relaxed them, and then, with every mass set to 25 u, melted the middle of the stack at 5000 K, held it at 3200 K for 4.5 ps, cooled it to 1400 K in 9 ps and then to 100 K, and relaxed it. r²SCAN at 500 eV (PAW, Γ point, dipole correction) then relaxed it for up to 12 steps, towards 0.12 eV/Å. Atoms tagged 0 stayed where the potentials put them, and those tagged 2 moved as one body. The undoped stacks' and crystalline oxides' values were calculated beforehand in the DFT code, with the same PAW files. A threshold shift is the vacuum step of a blank, which is the same stack with a layer of HfO₂, less this stack's. In trials with C alone, no chain of bonds joined the silica to the hafnia in 12 of 16 cells. The shift of such a cell is that of two separate faces with the oxide between them, and not of a bonded gate stack. About half of the carbon was free CO₂.", "check_against_measurements": "This method missed its check: for six elements, differences between mean shifts were 0.32 V off, where 0.25 was allowed and predicting no change gives 0.44. That supports a large change's direction, and not its size. The other quantities are unchecked. No measured shift was compared for C. No measured shift was compared for Ga.", "limits": "There is no silicon channel, gate metal or fixed charge, and the layer was put at the interface by hand. The potentials have no explicit long-range electrostatics. PET-MAD's energies favour large dipoles more than r²SCAN's do, so it probably exaggerates differences between layers. The slab's free faces can set its gap. The melt's height is fixed by an assumed volume for each oxide, which the added thickness mostly repeats.", "note": "This is one small glass. Its step scatters from glass to glass by 0.6 to 1.2 V, depending on the layer, so only the mean of many is a prediction. A state's shares are as the DFT code divides it among the atoms, and another division would give other shares.", "zero_of_the_shifts": "The blank only adds HfO₂ to HfO₂, which should shift nothing, yet its vacuum step lies 0.26 ± 0.05 V from that of the stack with no layer, for an unknown cause. So the zero of these shifts is unsure by about that much, and those from the blank were mostly more negative than the measured ones.", "threshold_shift_of_all_cells_V": {"mean": 0.051, "standard_error": 0.082, "cells": 126, "mean_from_the_stack_with_no_layer": 0.314}, "r2SCAN": {"vacuum_step_hafnia_less_silica_eV": -2.677, "slab_gap_eV": 3.828, "highest_filled_state_shares": {"Si": 0.01, "O": 0.94, "Hf": 0.0, "C": 0.0, "Ga": 0.04}, "lowest_empty_state_shares": {"Si": 0.0, "O": 0.39, "Hf": 0.61, "C": 0.0, "Ga": 0.0}, "threshold_shift_V": 0.372, "largest_force_left_eV_per_angstrom": 0.111, "dopants": {"C": {"effective_coordination_number": 2.97, "oxygen_bond_angstrom": 1.279, "share_of_its_oxygens_on_Si": 0.5, "share_of_its_oxygens_on_Hf": 0.17}, "Ga": {"effective_coordination_number": 3.92, "oxygen_bond_angstrom": 1.858, "share_of_its_oxygens_on_Si": 0.53, "share_of_its_oxygens_on_Hf": 0.42}}, "Si_O_Si_bridges": 40, "oxygens_on_one_Si": 16, "O_O_bonds": 0}, "structure_from_the_learned_potentials": {"cell_angstrom": [10.5, 10.5, 29.0], "elements": "Si O Si Si Si O O Si O O Si O O O O O Si O Si O O O O Si O Si Si O O O O Si O O O Si Si Si O O O Si Si Si Si O Si O O O O O O Si O O Si O O O O O O O O O Si O O Si O O Hf Hf O O O O Hf O Hf O O O O O O O Hf O O O O Hf Hf O O O Hf Hf O O Hf Hf O O O Hf O O O O O O O Hf Hf O Hf O O O O O O O O Hf O Hf O Hf Hf O O Hf O Hf O Hf O Hf Hf O O C O O O Ga O Ga O O O O Ga Ga Ga O O O O Ga C", "tags": "000101000001100001110101011000110100001110110110101011000011010011101011212221211122111211212222122122212211221122212211112211121211211221221111111111111111111111111", "positions_angstrom": [[4.517, 4.554, 6.217], [3.075, 4.313, 6.911], [4.161, 9.939, 6.235], [6.89, 9.35, 12.239], [8.043, 7.101, 6.3], [4.378, 0.492, 10.218], [4.951, 3.144, 5.561], [3.866, 0.668, 8.715], [1.1, 3.578, 8.577], [8.564, 9.489, 8.666], [5.426, 1.963, 6.578], [9.834, 0.584, 10.653], [9.313, 2.187, 12.839], [9.339, 2.092, 8.306], [1.422, 2.11, 6.47], [8.844, 5.83, 5.704], [1.598, 0.598, 7.051], [5.613, 10.266, 12.586], [4.35, 0.444, 11.847], [7.47, 10.152, 10.944], [9.036, 8.365, 6.362], [5.139, 5.683, 12.236], [6.899, 2.22, 7.143], [10.32, 5.154, 15.198], [2.257, 0.732, 8.529], [5.341, 6.856, 11.135], [8.869, 9.809, 10.252], [7.51, 6.721, 7.798], [4.508, 1.939, 7.932], [8.569, 0.456, 6.409], [0.229, 6.318, 12.031], [0.075, 7.929, 11.922], [5.689, 4.797, 7.324], [4.18, 6.041, 14.758], [2.621, 10.382, 6.015], [6.006, 6.187, 8.097], [9.541, 4.578, 6.419], [8.461, 1.982, 6.924], [3.145, 9.939, 12.297], [5.741, 6.194, 9.698], [1.385, 8.493, 11.112], [9.264, 9.726, 7.199], [5.316, 5.426, 13.825], [7.538, 6.328, 15.626], [1.624, 3.633, 7.024], [1.226, 1.884, 11.974], [10.263, 1.942, 11.415], [5.227, 0.574, 5.763], [6.452, 7.875, 11.704], [0.638, 4.596, 6.16], [2.64, 4.352, 12.946], [5.017, 7.252, 7.376], [10.5, 8.528, 13.492], [2.808, 8.432, 11.864], [9.304, 4.631, 8.053], [4.519, 5.859, 5.226], [5.155, 7.275, 5.749], [0.322, 10.137, 7.243], [7.875, 9.29, 13.493], [2.522, 7.526, 13.21], [6.736, 7.377, 5.365], [1.108, 6.048, 14.802], [4.384, 8.617, 5.328], [4.37, 9.854, 7.874], [9.374, 8.441, 10.973], [9.873, 3.26, 10.529], [5.335, 3.072, 15.519], [8.979, 3.137, 5.902], [3.938, 7.685, 10.978], [10.008, 3.449, 8.938], [4.15, 1.914, 12.388], [10.447, 4.343, 16.549], [3.663, 2.856, 22.253], [2.079, 6.662, 19.559], [8.907, 1.445, 21.768], [3.666, 1.484, 23.728], [1.916, 3.974, 21.951], [3.504, 0.121, 19.211], [0.165, 2.859, 22.249], [7.223, 2.588, 20.068], [5.334, 1.007, 19.608], [8.642, 4.671, 18.985], [5.412, 1.445, 21.767], [3.661, 6.743, 23.699], [3.718, 2.55, 20.154], [0.171, 7.892, 20.062], [7.037, 10.484, 19.894], [1.918, 9.23, 21.939], [5.228, 6.697, 19.616], [5.403, 2.396, 18.251], [7.164, 4.304, 23.772], [7.481, 7.912, 16.045], [3.66, 4.301, 23.774], [0.167, 8.114, 22.22], [5.412, 5.452, 23.337], [8.912, 3.971, 21.957], [2.016, 8.239, 18.265], [3.67, 9.54, 23.758], [8.917, 0.189, 23.345], [0.158, 8.971, 18.046], [5.412, 3.972, 21.962], [0.166, 4.304, 23.766], [7.167, 8.11, 22.224], [3.822, 3.945, 18.52], [0.163, 6.744, 23.691], [5.409, 6.699, 21.745], [2.716, 5.623, 17.712], [9.095, 6.52, 19.632], [5.421, 9.228, 21.942], [1.916, 6.703, 21.741], [2.884, 8.196, 15.896], [6.723, 6.118, 14.259], [7.161, 1.486, 23.729], [0.168, 9.541, 23.758], [0.166, 1.485, 23.719], [8.663, 1.185, 19.728], [3.668, 8.111, 22.221], [7.161, 6.744, 23.7], [7.043, 3.736, 18.067], [3.714, 7.939, 20.144], [5.718, 4.882, 18.991], [4.51, 3.968, 16.564], [8.908, 6.7, 21.742], [7.17, 9.54, 23.763], [8.083, 10.255, 16.212], [3.571, 5.364, 20.021], [8.983, 10.02, 18.604], [1.915, 5.452, 23.33], [0.447, 5.401, 19.458], [7.161, 2.857, 22.255], [0.024, 2.414, 20.078], [7.386, 9.023, 17.898], [8.914, 5.451, 23.332], [7.194, 5.293, 16.783], [7.133, 7.566, 19.769], [5.419, 0.189, 23.346], [1.92, 1.447, 21.766], [10.477, 3.757, 18.424], [8.916, 9.229, 21.94], [1.919, 0.19, 23.344], [6.849, 2.703, 16.092], [1.964, 1.428, 19.631], [3.683, 9.279, 17.575], [4.796, 7.457, 17.687], [10.089, 3.989, 13.919], [3.345, 1.234, 15.431], [0.874, 0.252, 18.54], [5.596, 9.975, 17.879], [9.084, 7.575, 18.001], [8.247, 1.513, 16.236], [4.617, 1.587, 15.328], [8.872, 8.945, 14.949], [5.49, 3.82, 14.112], [9.5, 2.161, 15.032], [9.092, 6.166, 15.135], [2.448, 1.757, 14.716], [1.362, 8.056, 14.784], [2.601, 2.596, 12.914], [3.624, 6.508, 16.377], [0.016, 8.82, 15.984], [1.927, 2.995, 18.332], [3.084, 0.33, 16.279], [8.792, 2.284, 17.885], [1.713, 5.809, 12.958], [9.626, 2.773, 13.941]]}, "structure_after_r2SCAN": {"cell_angstrom": [10.5, 10.5, 29.0], "elements": "Si O Si Si Si O O Si O O Si O O O O O Si O Si O O O O Si O Si Si O O O O Si O O O Si Si Si O O O Si Si Si Si O Si O O O O O O Si O O Si O O O O O O O O O Si O O Si O O Hf Hf O O O O Hf O Hf O O O O O O O Hf O O O O Hf Hf O O O Hf Hf O O Hf Hf O O O Hf O O O O O O O Hf Hf O Hf O O O O O O O O Hf O Hf O Hf Hf O O Hf O Hf O Hf O Hf Hf O O C O O O Ga O Ga O O O O Ga Ga Ga O O O O Ga C", "tags": "000101000001100001110101011000110100001110110110101011000011010011101011212221211122111211212222122122212211221122212211112211121211211221221111111111111111111111111", "positions_angstrom": [[4.517, 4.554, 6.217], [3.075, 4.313, 6.911], [4.161, 9.939, 6.235], [6.598, 9.301, 12.178], [8.043, 7.101, 6.3], [4.347, 0.502, 10.221], [4.951, 3.144, 5.561], [3.866, 0.668, 8.715], [1.1, 3.578, 8.577], [8.564, 9.489, 8.666], [5.426, 1.963, 6.578], [9.504, 0.545, 10.68], [8.87, 2.174, 12.729], [9.339, 2.092, 8.306], [1.422, 2.11, 6.47], [8.844, 5.83, 5.704], [1.598, 0.598, 7.051], [5.381, 10.261, 12.614], [4.115, 0.372, 11.82], [7.142, 10.015, 10.819], [9.036, 8.365, 6.362], [4.81, 5.552, 12.057], [6.899, 2.22, 7.143], [9.996, 5.086, 15.026], [2.257, 0.732, 8.529], [5.09, 6.785, 11.049], [8.614, 9.749, 10.249], [7.51, 6.721, 7.798], [4.508, 1.939, 7.932], [8.569, 0.456, 6.409], [-0.048, 6.205, 11.866], [-0.177, 7.816, 11.779], [5.689, 4.797, 7.324], [3.909, 5.952, 14.575], [2.621, 10.382, 6.015], [6.006, 6.187, 8.097], [9.541, 4.578, 6.419], [8.461, 1.982, 6.924], [2.929, 9.796, 12.102], [5.698, 6.176, 9.679], [1.115, 8.379, 10.933], [9.264, 9.726, 7.199], [4.986, 5.259, 13.631], [7.195, 6.174, 15.416], [1.624, 3.633, 7.024], [0.836, 1.709, 12.128], [9.95, 1.891, 11.414], [5.227, 0.574, 5.763], [6.092, 7.815, 11.775], [0.638, 4.596, 6.16], [2.369, 4.259, 12.816], [5.017, 7.252, 7.376], [10.258, 8.42, 13.333], [2.548, 8.305, 11.668], [9.304, 4.631, 8.053], [4.519, 5.859, 5.226], [5.155, 7.275, 5.749], [0.322, 10.137, 7.243], [7.681, 9.283, 13.349], [2.257, 7.407, 13.018], [6.736, 7.377, 5.365], [0.807, 5.949, 14.644], [4.384, 8.617, 5.328], [4.37, 9.854, 7.874], [9.074, 8.359, 10.939], [9.805, 3.248, 10.522], [4.921, 2.911, 15.317], [8.979, 3.137, 5.902], [3.675, 7.559, 10.775], [10.008, 3.449, 8.938], [3.784, 1.794, 12.405], [10.08, 4.293, 16.39], [3.21, 2.634, 22.025], [1.642, 6.467, 19.318], [8.454, 1.223, 21.54], [3.212, 1.262, 23.499], [1.463, 3.752, 21.723], [3.057, -0.056, 19.019], [-0.288, 2.638, 22.02], [6.759, 2.388, 19.844], [4.896, 0.839, 19.373], [8.201, 4.471, 18.801], [4.959, 1.224, 21.539], [3.208, 6.522, 23.47], [3.282, 2.369, 19.932], [-0.274, 7.694, 19.839], [6.592, 10.311, 19.659], [1.465, 9.009, 21.711], [4.801, 6.51, 19.4], [4.956, 2.233, 18.02], [6.711, 4.083, 23.544], [7.055, 7.76, 15.816], [3.207, 4.08, 23.545], [-0.286, 7.892, 21.991], [4.959, 5.23, 23.109], [8.459, 3.749, 21.728], [1.579, 8.065, 18.054], [3.217, 9.318, 23.529], [8.464, -0.032, 23.117], [-0.282, 8.787, 17.881], [4.959, 3.75, 21.733], [-0.287, 4.082, 23.538], [6.714, 7.889, 21.995], [3.387, 3.772, 18.297], [-0.29, 6.522, 23.463], [4.956, 6.477, 21.517], [2.329, 5.482, 17.49], [8.644, 6.328, 19.403], [4.968, 9.007, 21.714], [1.463, 6.482, 21.513], [2.542, 8.062, 15.706], [6.443, 5.856, 14.04], [6.708, 1.264, 23.5], [-0.285, 9.32, 23.529], [-0.287, 1.263, 23.49], [8.225, 1.012, 19.496], [3.215, 7.89, 21.993], [6.708, 6.522, 23.472], [6.608, 3.576, 17.839], [3.27, 7.744, 19.917], [5.287, 4.712, 18.764], [4.13, 3.85, 16.356], [8.455, 6.478, 21.514], [6.717, 9.319, 23.534], [7.688, 10.1, 16.061], [3.13, 5.17, 19.805], [8.545, 9.814, 18.444], [1.462, 5.23, 23.102], [0.005, 5.225, 19.225], [6.708, 2.636, 22.026], [-0.418, 2.237, 19.87], [6.939, 8.865, 17.696], [8.46, 5.23, 23.104], [6.852, 5.142, 16.581], [6.694, 7.384, 19.59], [4.966, -0.032, 23.118], [1.467, 1.226, 21.538], [10.04, 3.582, 18.207], [8.463, 9.007, 21.712], [1.466, -0.032, 23.115], [6.431, 2.544, 15.882], [1.522, 1.256, 19.405], [3.265, 9.108, 17.394], [4.426, 7.3, 17.496], [9.778, 3.918, 13.78], [2.914, 1.138, 15.362], [0.408, 0.081, 18.36], [5.155, 9.832, 17.668], [8.626, 7.396, 17.785], [7.824, 1.358, 16.004], [4.199, 1.419, 15.225], [8.527, 8.783, 14.827], [5.075, 3.648, 13.91], [9.099, 2.146, 14.924], [8.771, 6.104, 14.962], [2.034, 1.767, 14.721], [1.038, 7.94, 14.612], [2.248, 2.51, 12.888], [3.28, 6.352, 16.171], [-0.355, 8.656, 15.83], [1.491, 2.824, 18.116], [2.626, 0.207, 16.174], [8.368, 2.115, 17.669], [1.434, 5.707, 12.788], [9.234, 2.736, 13.822]]}, "run_times": ["melt and quench of 2 cells with the learned potential PET-MAD, 64 runs (165 atoms): 2,053 to 5,381 s each on 4 vCPUs (AMD EPYC, Intel Xeon).", "r²SCAN relaxation, 126 runs (165 atoms): 139 to 1,157 s each on 16 vCPUs (AMD EPYC, Intel Xeon).", "HSE06 single point, 4 runs (165 atoms): 400 to 751 s each on 16 vCPUs (AMD EPYC, Intel Xeon)."]}